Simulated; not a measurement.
{"molecule": "CrOF2", "what": "How difluorooxochromium ionises, takes up an electron and breaks into ions, in the gas", "formula": "CrF2O", "about": "Each species is calculated as one molecule in vacuum, in its lowest form found. Molecules are chosen to fill series, and some have never been made.", "series": ["The ions of MOF2, in the gas", "The ions of Cr(O)X2, in the gas", "The ions of CrOₙF2, in the gas", "The ions of CrOFₙ, in the gas", "Ions by the loss of O from MOF2, in the gas", "Ions by the loss of O from Cr(O)X2, in the gas", "Ions by the loss of O from CrOFₙ, in the gas", "Ions by the loss of F from MOF2, in the gas", "Ions by the loss of X from Cr(O)X2, in the gas", "Ions by the loss of F from CrOₙF2, in the gas", "Ions by the loss of F from CrOFₙ, in the gas"], "method": {"program": "PySCF 2.15.1, with density fitting. Our own code converges most of its orbitals, by direct minimisation, moves the atoms, and does some of its sums in a faster order.", "structures": "Relaxed in ωB97X-D3(BJ) and def2-TZVP (def2-SVP on C and H past 12 atoms), with core potentials beyond Kr, and with diffuse s and p functions for an anion. Differences of its forces gave the harmonic vibrations. Hirshfeld's charges and spins rest on spherical, spin-restricted Hartree–Fock atoms in their ground configurations, with fractional fillings.", "search": "A neutral's shapes, conformers and spins were searched with the learned potential OrbMol-v2, and then with DFT. Each ion was relaxed in its likely spins, first in def2-SVP, from the neutral's structure, from forms that the potential proposed and, with up to 8 atoms, from stretched and bent ones. It's the lowest form that any start reached, even if its bonds changed. Other isomers weren't searched for, and may lie lower.", "energies": "Differences of single points on those structures, with all electrons and scalar relativity (X2C), in x2c-TZVPPall with diffuse s, p and d functions (on H, x2c-TZVPall with a diffuse s). Each electronic state is the lowest found in ωB97X-D3(BJ), and the other methods start from it. Open shells are unrestricted, and so is a singlet where that was found to lower it. The main method is ωB97M-V, whose VV10 term is added after convergence, and B2GP-PLYP is a double hybrid. Each species has the spin that is lowest in ωB97M-V, unless all three other functionals put another lower. PBE0, and r²SCAN more so, tend to spread a hole or an extra electron too widely, which makes such ions too stable. An anion counts only if it holds its electron, in ωB97M-V and at its own structure, since the energy of one that doesn't depends on the basis.", "CCSD(T)": "On BHandHLYP's determinant of the same state, in x2c-QZVPPall with diffuse s to f functions (on H, x2c-TZVPPall with diffuse s and p). The empty orbitals are cut to the natural ones with fillings over about 10⁻⁴, and MP2 adds the rest. The valence is correlated, with the outer core of groups 1 to 12 and the filled d shell of groups 13 and 14. It isn't extrapolated to a complete basis.", "shared_terms": "Every method's value includes the same spin–orbit shift, from two-component X2C with Boettger's screening, in a split-valence basis, with 30% exact and 70% non-collinear Slater exchange, whose spin part is scaled where a transition metal's spin would otherwise change. In tests that scaling itself lowered a state by up to 0.14 eV (2% of an ionisation energy), and which states had it isn't recorded. The shift can also miss much of a degenerate level's lowering, which matters most in small radicals of heavy metals. Adiabatic values and thresholds are for 0 K, with the same unscaled zero-point energies. Vertical ones have none. An affinity is positive where the anion lies below the neutral.", "neutrals_whose_search_was_refined_in_PBE0-D3(BJ)_in_dft": ["CrF2"]}, "checks_against_measurements": ["On 24 measured vertical ionisation energies of transition metals' compounds (d⁰ and d¹⁰ halides and oxides, metallocenes and two carbonyls), ωB97M-V is off by a mean of 0.22 eV (2.3%), which passes the limit of 5% that was set beforehand, as do its trends. It had no case like this one, so this counts as unchecked.", "On 23 measured adiabatic ionisation energies of transition metals' compounds (small oxides, carbonyls, Cp compounds and three monofluorides), ωB97M-V is off by a mean of 0.22 eV (2.9%), which passes the limit of 5% that was set beforehand, as do its trends. It had no case like this one, so this counts as unchecked.", "On 36 measured adiabatic electron affinities of transition metals' compounds (mostly oxides and carbonyls, with only two halides), ωB97M-V is off by a mean of 0.20 eV (9.8%), which passes the limit of 12% that was set beforehand, as do its trends. It had no case like this one, so this counts as unchecked.", "On 14 measured vertical detachment energies (two thirds of them of metal halides' closed-shell anions), ωB97M-V is off by a mean of 0.13 eV (2.7%), but that is too few to judge. It gave no value for 1 more. Its mean signed error is -2.0%, and its largest is 0.22 eV. Its differences between related molecules are 17% off, and 5 of the 5 that are clearly not zero have the right sign. The other methods' mean errors are PBE0-D3(BJ) 11.1% on 14, r²SCAN-D4 15.0% on 14, B2GP-PLYP-D3(BJ) 5.4% on 14, CCSD(T) 1.2% on 14.", "On 16 measured thresholds of dissociative ionisation (of halomethanes, three hydrides and three carbonyls), ωB97M-V is off by a mean of 0.25 eV (2.1%), which passes the limit of 3% that was set beforehand, as do its trends. It had no case like this one, so this counts as unchecked.", "Vertical affinities and the other thresholds have no check of their own."], "check_of_the_search": "120 of these molecules, of up to 25 atoms, were drawn at random and calculated again from other starts, with twice the search. Of 63 main-group ones, 59 kept their ionisation energies and adiabatic affinity within 0.05 eV (about 0.5% of an ionisation energy), and in 1 a value changed by over 0.2 eV or only one search found the ion. Of 57 with a transition metal, 54 kept their ionisation energies and adiabatic affinity within 0.05 eV (about 0.5% of an ionisation energy), and in none a value changed by over 0.2 eV or only one search found the ion.", "check_in_a_second_code": "Psi4 1.11 repeated ωB97M-V's single points for 56 small molecules drawn at random, from its own first guess and with no search for the electronic state. Of 99 adiabatic ionisation energies and affinities, 88 agree within 0.02 eV (about 0.2% of an ionisation energy, or 1% of an affinity), and 9 differ by over 0.1 eV. In 8 of those Psi4's total energies are the higher, as they would be if it stopped in a higher state. The median difference is 0.3 meV. ", "doubts": ["Some of these results are doubtful; see the notes after them."], "ionisation": {"vertical_ionisation_energy": {"eV": {"ωB97M-V": 11.77, "PBE0-D3(BJ)": 11.73, "r²SCAN-D4": 11.2, "B2GP-PLYP-D3(BJ)": 12.14, "CCSD(T)": 11.75}, "agreement": "They agree on its sign, and span 0.94 eV (8% of ωB97M-V's).", "of_which_eV": {"spin–orbit": 0.0}}, "adiabatic_ionisation_energy": {"eV": {"ωB97M-V": 11.35, "PBE0-D3(BJ)": 11.29, "r²SCAN-D4": 10.74, "B2GP-PLYP-D3(BJ)": 10.31, "CCSD(T)": 11.21}, "agreement": "They agree on its sign, and span 1.04 eV (9% of ωB97M-V's).", "of_which_eV": {"zero-point": 0.03, "spin–orbit": 0.0}}, "the_ion's_relaxation_from_the_neutral's_structure_in_ωB97M-V_eV": -0.45, "the_orbital_that_is_emptied_in_ωB97M-V": {"percent_on": {"Cr 3d": 73, "F 2p": 9, "Cr 4s": 7, "O 2p": 7, "beyond the free atoms' filled and partly filled shells": 5}, "rms_radius_Å": 1.1, "without_that_electron_it_is_a": "doublet"}}, "attachment": {"vertical_electron_affinity": {"eV": {"ωB97M-V": 1.92, "PBE0-D3(BJ)": 1.86, "r²SCAN-D4": 1.54, "B2GP-PLYP-D3(BJ)": 2.01, "CCSD(T)": 1.64}, "agreement": "They agree on its sign, and span 0.47 eV (24% of ωB97M-V's).", "of_which_eV": {"spin–orbit": 0.0}}, "adiabatic_electron_affinity": {"eV": {"ωB97M-V": 2.46, "PBE0-D3(BJ)": 2.35, "r²SCAN-D4": 2.03, "B2GP-PLYP-D3(BJ)": 2.59, "CCSD(T)": 2.21}, "agreement": "They agree on its sign, and span 0.56 eV (23% of ωB97M-V's).", "of_which_eV": {"zero-point": 0.03, "spin–orbit": 0.0}}, "anion's_vertical_detachment_energy": {"eV": {"ωB97M-V": 2.96, "PBE0-D3(BJ)": 2.84, "r²SCAN-D4": 2.44, "B2GP-PLYP-D3(BJ)": 3.63, "CCSD(T)": 2.8}, "agreement": "They agree on its sign, and span 1.19 eV (40% of ωB97M-V's).", "of_which_eV": {"spin–orbit": 0.0}}, "the_ion's_relaxation_from_the_neutral's_structure_in_ωB97M-V_eV": -0.5, "the_extra_electron's_orbital_in_the_relaxed_anion_in_ωB97M-V": {"percent_on": {"O 2p": 46, "Cr 3d": 44, "beyond the free atoms' filled and partly filled shells": 6}, "rms_radius_Å": 1.3, "without_that_electron_it_is_a": "triplet"}}, "breaking": {"a_threshold_is": "The least energy that an electron has to bring, for two parts at rest in their lowest forms. An ion can appear later than that, since no barrier or rate of breaking is calculated, and attachment happens only at the molecule's resonances, which aren't calculated either. A negative threshold means that the step gives out energy. To break a bond into neutrals or an ion pair, an electron usually has to excite the molecule first, which can take several eV more than the energy given. Only the breaks that are listed were calculated, and another, such as one within a ligand or the loss of H2 or HX, may need less.", "breaks": [{"parts": [{"species": "CrF2", "name": "chromium difluoride", "spins": {"CrF2": "quintet", "CrF2⁺": "quartet", "CrF2⁻": "sextet"}, "in_ωB97M-V_eV": {"adiabatic ionisation energy": 9.74, "adiabatic electron affinity": 1.53}}, {"species": "O", "name": "oxygen atom", "spins": {"O": "triplet", "O⁺": "quartet", "O⁻": "doublet"}, "in_ωB97M-V_eV": {"adiabatic ionisation energy": 13.79, "adiabatic electron affinity": 1.47}}], "thresholds": [{"bond dissociation energy at 0 K": "CrOF2 → CrF2 + O", "eV": {"ωB97M-V": 4.58, "PBE0-D3(BJ)": 4.62, "r²SCAN-D4": 5.4, "B2GP-PLYP-D3(BJ)": 4.63, "CCSD(T)": 5.16}, "agreement": "They agree on its sign, and span 0.82 eV (18% of ωB97M-V's).", "of_which_eV": {"zero-point": -0.11, "spin–orbit": 0.0}}, {"dissociative ionisation": "e⁻ + CrOF2 → CrF2⁺ + O + 2 e⁻", "eV": {"ωB97M-V": 14.32, "PBE0-D3(BJ)": 14.37, "r²SCAN-D4": 15.03, "B2GP-PLYP-D3(BJ)": 14.44, "CCSD(T)": 14.98}, "agreement": "They agree on its sign, and span 0.71 eV (5% of ωB97M-V's).", "of_which_eV": {"zero-point": -0.08, "spin–orbit": 0.0}, "dissociation_energy_of_CrOF2⁺_into_these_in_ωB97M-V_eV": 2.97}, {"dissociative ionisation": "e⁻ + CrOF2 → CrF2 + O⁺ + 2 e⁻", "eV": {"ωB97M-V": 18.36, "PBE0-D3(BJ)": 18.45, "r²SCAN-D4": 19.09, "B2GP-PLYP-D3(BJ)": 18.28, "CCSD(T)": 18.66}, "agreement": "They agree on its sign, and span 0.81 eV (4% of ωB97M-V's).", "of_which_eV": {"zero-point": -0.11, "spin–orbit": 0.0}, "dissociation_energy_of_CrOF2⁺_into_these_in_ωB97M-V_eV": 7.01}, {"dissociative attachment": "e⁻ + CrOF2 → CrF2⁻ + O", "eV": {"ωB97M-V": 3.04, "PBE0-D3(BJ)": 2.97, "r²SCAN-D4": 3.8, "B2GP-PLYP-D3(BJ)": 3.01, "CCSD(T)": 3.58}, "agreement": "They agree on its sign, and span 0.83 eV (27% of ωB97M-V's).", "of_which_eV": {"zero-point": -0.13, "spin–orbit": 0.0}, "dissociation_energy_of_CrOF2⁻_into_these_in_ωB97M-V_eV": 5.5}, {"dissociative attachment": "e⁻ + CrOF2 → CrF2 + O⁻", "eV": {"ωB97M-V": 3.11, "PBE0-D3(BJ)": 3.25, "r²SCAN-D4": 3.91, "B2GP-PLYP-D3(BJ)": 3.26, "CCSD(T)": 3.76}, "agreement": "They agree on its sign, and span 0.80 eV (26% of ωB97M-V's).", "of_which_eV": {"zero-point": -0.11, "spin–orbit": 0.0}, "dissociation_energy_of_CrOF2⁻_into_these_in_ωB97M-V_eV": 5.56}, {"ion pair": "e⁻ + CrOF2 → CrF2⁺ + O⁻ + e⁻", "eV": {"ωB97M-V": 12.85, "PBE0-D3(BJ)": 13.0, "r²SCAN-D4": 13.55, "B2GP-PLYP-D3(BJ)": 13.07, "CCSD(T)": 13.59}, "agreement": "They agree on its sign, and span 0.74 eV (6% of ωB97M-V's).", "of_which_eV": {"zero-point": -0.08, "spin–orbit": 0.0}}]}, {"parts": [{"species": "CrOF", "name": "fluorooxochromium", "spins": {"CrOF": "quartet", "CrOF⁺": "triplet", "CrOF⁻": "quintet"}, "in_ωB97M-V_eV": {"adiabatic ionisation energy": 9.39, "adiabatic electron affinity": 1.59}}, {"species": "F", "name": "fluorine atom", "spins": {"F": "doublet", "F⁺": "triplet", "F⁻": "singlet"}, "in_ωB97M-V_eV": {"adiabatic ionisation energy": 17.43, "adiabatic electron affinity": 3.34}}], "thresholds": [{"bond dissociation energy at 0 K": "CrOF2 → CrOF + F", "eV": {"ωB97M-V": 4.87, "PBE0-D3(BJ)": 4.79, "r²SCAN-D4": 5.13, "B2GP-PLYP-D3(BJ)": 4.96, "CCSD(T)": 5.06}, "agreement": "They agree on its sign, and span 0.34 eV (7% of ωB97M-V's).", "of_which_eV": {"zero-point": -0.08, "spin–orbit": 0.0}}, {"dissociative ionisation": "e⁻ + CrOF2 → CrOF⁺ + F + 2 e⁻", "eV": {"ωB97M-V": 14.26, "PBE0-D3(BJ)": 14.23, "r²SCAN-D4": 14.5, "B2GP-PLYP-D3(BJ)": 14.48, "CCSD(T)": 14.39}, "agreement": "They agree on its sign, and span 0.27 eV (2% of ωB97M-V's).", "of_which_eV": {"zero-point": -0.06, "spin–orbit": 0.0}, "dissociation_energy_of_CrOF2⁺_into_these_in_ωB97M-V_eV": 2.91}, {"dissociative ionisation": "e⁻ + CrOF2 → CrOF + F⁺ + 2 e⁻", "eV": {"ωB97M-V": 22.3, "PBE0-D3(BJ)": 22.22, "r²SCAN-D4": 22.66, "B2GP-PLYP-D3(BJ)": 22.33, "CCSD(T)": 22.38}, "agreement": "They agree on its sign, and span 0.44 eV (2% of ωB97M-V's).", "of_which_eV": {"zero-point": -0.08, "spin–orbit": 0.0}, "dissociation_energy_of_CrOF2⁺_into_these_in_ωB97M-V_eV": 10.95}, {"dissociative attachment": "e⁻ + CrOF2 → CrOF⁻ + F", "eV": {"ωB97M-V": 3.28, "PBE0-D3(BJ)": 3.22, "r²SCAN-D4": 3.66, "B2GP-PLYP-D3(BJ)": 3.14, "CCSD(T)": 3.62}, "agreement": "They agree on its sign, and span 0.52 eV (16% of ωB97M-V's).", "of_which_eV": {"zero-point": -0.1, "spin–orbit": 0.0}, "dissociation_energy_of_CrOF2⁻_into_these_in_ωB97M-V_eV": 5.74}, {"dissociative attachment": "e⁻ + CrOF2 → CrOF + F⁻", "eV": {"ωB97M-V": 1.53, "PBE0-D3(BJ)": 1.57, "r²SCAN-D4": 1.85, "B2GP-PLYP-D3(BJ)": 1.61, "CCSD(T)": 1.72}, "agreement": "They agree on its sign, and span 0.32 eV (21% of ωB97M-V's).", "of_which_eV": {"zero-point": -0.08, "spin–orbit": 0.0}, "dissociation_energy_of_CrOF2⁻_into_these_in_ωB97M-V_eV": 3.99}, {"ion pair": "e⁻ + CrOF2 → CrOF⁺ + F⁻ + e⁻", "eV": {"ωB97M-V": 10.93, "PBE0-D3(BJ)": 11.01, "r²SCAN-D4": 11.21, "B2GP-PLYP-D3(BJ)": 11.13, "CCSD(T)": 11.05}, "agreement": "They agree on its sign, and span 0.28 eV (3% of ωB97M-V's).", "of_which_eV": {"zero-point": -0.06, "spin–orbit": 0.0}}]}], "notes": ["In ωB97M-V the lowest dissociative ionisation here is e⁻ + CrOF2 → CrOF⁺ + F + 2 e⁻, at 14.26 eV. Another is lower in B2GP-PLYP-D3(BJ).", "In ωB97M-V the lowest dissociative attachment here is e⁻ + CrOF2 → CrOF + F⁻, at 1.53 eV. It's the lowest in the other methods too."]}, "structures": [{"species": "CrOF2", "spin": "triplet", "⟨S²⟩_in_ωB97M-V": 2.06, "spins_relaxed": ["singlet", "triplet"], "starts_relaxed": {"by the learned potential": 22, "by DFT": 10}, "in_ωB97X-D3(BJ)": {"parts": [{"part": "Cr", "count": 1, "Hirshfeld_charge_e": 0.86, "Hirshfeld_spin": 2.11}, {"part": "O", "count": 1, "distances_Å": {"Cr–O": 1.528}, "Hirshfeld_charge_e": -0.28, "Hirshfeld_spin": -0.22}, {"part": "F", "count": 2, "distances_Å": {"Cr–F": 1.744}, "Hirshfeld_charge_e": -0.29, "Hirshfeld_spin": 0.06}], "angles_degrees": {"F–Cr–F": [117], "F–Cr–O": [122]}, "zero_point_energy_eV": 0.199, "harmonic_wavenumbers_cm⁻¹": "178 189 258 692 757 1140", "atoms_Å": "Cr 0.000 0.000 0.000; O -0.327 0.689 -1.324; F -1.176 -0.128 1.282; F 1.567 -0.702 0.305"}}, {"species": "CrOF2⁺", "spin": "doublet", "⟨S²⟩_in_ωB97M-V": 0.79, "spins_relaxed": ["doublet", "quartet"], "starts_relaxed": {"by the learned potential": 24, "by DFT": 9}, "in_ωB97X-D3(BJ)": {"parts": [{"part": "Cr", "count": 1, "Hirshfeld_charge_e": 1.22, "Hirshfeld_spin": 1.11}, {"part": "O", "count": 1, "distances_Å": {"Cr–O": 1.491}, "Hirshfeld_charge_e": -0.03, "Hirshfeld_spin": -0.2}, {"part": "F", "count": 2, "distances_Å": {"Cr–F": 1.658}, "Hirshfeld_charge_e": -0.09, "Hirshfeld_spin": 0.04}], "angles_degrees": {"F–Cr–F": [112], "F–Cr–O": [111]}, "zero_point_energy_eV": 0.23, "harmonic_wavenumbers_cm⁻¹": "181 270 304 837 900 1212", "atoms_Å": "Cr 0.000 0.000 0.000; O -0.209 0.994 -1.092; F -0.910 0.372 1.335; F 1.608 -0.157 0.375"}}, {"species": "CrOF2⁻", "spin": "quartet", "⟨S²⟩_in_ωB97M-V": 3.8, "spins_relaxed": ["doublet", "quartet"], "starts_relaxed": {"by the learned potential": 40, "by DFT": 16}, "in_ωB97X-D3(BJ)": {"parts": [{"part": "Cr", "count": 1, "Hirshfeld_charge_e": 0.45, "Hirshfeld_spin": 2.92}, {"part": "O", "count": 1, "distances_Å": {"Cr–O": 1.626}, "Hirshfeld_charge_e": -0.59, "Hirshfeld_spin": -0.03}, {"part": "F", "count": 2, "distances_Å": {"Cr–F": 1.849}, "Hirshfeld_charge_e": -0.43, "Hirshfeld_spin": 0.05}], "angles_degrees": {"F–Cr–F": [119], "F–Cr–O": [121]}, "zero_point_energy_eV": 0.165, "harmonic_wavenumbers_cm⁻¹": "133 168 242 531 612 975", "atoms_Å": "Cr 0.000 0.000 0.000; O -0.353 0.776 -1.384; F -1.250 -0.125 1.357; F 1.660 -0.774 0.250"}}], "notes_on_the_results": {"doubts": ["ωB97M-V is 0.74 eV from CCSD(T) for e⁻ + CrOF2 → CrF2⁺ + O⁻ + e⁻ (and over 0.35 eV for 4 more thresholds), so the main value is unsure.", "CCSD(T) is unsure, since its triples move it by 1.34 eV for e⁻ + CrOF2 → CrF2 + O⁺ + 2 e⁻ (and over 0.6 eV for 6 more thresholds).", "The double hybrid lies 0.67 eV outside the other functionals' range for the anion's vertical detachment energy. Either side may be wrong, as where one determinant describes a species badly.", "In the reference determinant of B2GP-PLYP-D3(BJ), CrOF2 is a mixture of spins (⟨S²⟩ is 2.41, against 2.00 for a pure triplet), which makes B2GP-PLYP-D3(BJ) less sure.", "In the reference determinant of CCSD(T), CrOF2⁺ is a mixture of spins (⟨S²⟩ is 1.07, against 0.75 for a pure doublet), which makes CCSD(T) less sure.", "In the reference determinant of B2GP-PLYP-D3(BJ), CrOF is a mixture of spins (⟨S²⟩ is 4.19, against 3.75 for a pure quartet), which makes B2GP-PLYP-D3(BJ) less sure.", "In the reference determinant of CCSD(T), CrOF⁺ is a mixture of spins (⟨S²⟩ is 2.27, against 2.00 for a pure triplet), which makes CCSD(T) and B2GP-PLYP-D3(BJ) less sure.", "In the reference determinant of CCSD(T), CrOF2⁺ at the neutral's structure is a mixture of spins (⟨S²⟩ is 1.31, against 0.75 for a pure doublet), which makes CCSD(T) and B2GP-PLYP-D3(BJ) less sure.", "In ωB97M-V, CrOF2 at the anion's structure is a mixture of spins (⟨S²⟩ is 2.21, against 2.00 for a pure triplet), and no energy is corrected for that."]}, "run_times": ["search over shapes, conformers and spins, with the learned potential OrbMol-v2, 2 runs (3 to 4 atoms): 10 to 15 s each on 4 vCPUs (AMD EPYC).", "ωB97X-D3(BJ) relaxations of a neutral species, with its vibrations, and its single points in four functionals and with spin–orbit coupling, and its ions at that structure, its Hartree–Fock orbitals and its dipole in small fields, in PySCF, 5 runs (1 to 4 atoms): 14 to 430 s each on 4 vCPUs (AMD EPYC, Intel Xeon).", "CCSD(T) in a quadruple-zeta basis, in PySCF, 6 runs (4 atoms): 212 to 371 s each on 16 vCPUs (AMD EPYC, Intel Xeon).", "search over the ions' shapes, conformers and spins, with the learned potential OrbMol-v2, 3 runs (3 to 4 atoms): 16 to 26 s each on 4 vCPUs (AMD EPYC, Intel Xeon).", "ωB97X-D3(BJ) relaxations of a cation, with its vibrations, and its single points in four functionals and with spin–orbit coupling, in PySCF, 5 runs (1 to 4 atoms): 7 to 280 s each on 4 vCPUs (AMD EPYC).", "ωB97X-D3(BJ) relaxations of an anion, with its vibrations, and its single points in four functionals and with spin–orbit coupling, in PySCF, 5 runs (1 to 4 atoms): 10 to 502 s each on 4 vCPUs (AMD EPYC).", "CCSD(T) in a quadruple-zeta basis, in PySCF, 12 runs (3 atoms): 95 to 264 s each on 8 vCPUs (AMD EPYC, Intel Xeon).", "CCSD(T) in a quadruple-zeta basis, in PySCF, 6 runs (1 atoms): 5 to 10 s each on 4 vCPUs (AMD EPYC)."]}